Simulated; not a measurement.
{"formula": "MgTiN2", "space_group": "R-3m", "property": "quasiparticle band gap", "method": {"name": "G₀W₀ from r²SCAN with the DFT code's correction for the incomplete basis, without phonons or spin–orbit coupling", "program": "The DFT code, with the basis correction from", "known_error": "In our tests on 28 compounds of Ti, V or Cr, G₀W₀ from r²SCAN with the basis correction and the self-energy's diagonal alone missed 9 measured band gaps by 0.3 eV on average (by 6% in the median) and by 0.9 at worst, and was too wide in 7 and too narrow in 2. It lay from 0.27 eV below to 2.61 eV above the 19 measured optical gaps, which excitons can lower, and differed from them by 32% in the median. Spin–orbit coupling was included in 24 of those tests."}, "notes": ["Coordinates of k are in the reciprocal axes of the conventional cell."], "caution": "The crystal's structure or ground state is in some doubt; see the notes after the results.", "structure": {"cell": {"a": 3.01, "c": 14.938}, "sites": [["Mg", "3a", 0, 0, 0], ["Ti", "3b", 0, 0, 0.5], ["N", "6c", 0, 0, 0.2431]], "relaxed_in": "r²SCAN", "starting_structure": "a calculated one from the Materials Project"}, "values": {"band_gap_eV": 1.2, "gap_type": "indirect", "valence_top_at": "Γ", "conduction_bottom_at": "zone-boundary point k = (0, 0.5, 1)", "least_direct_gap_eV": 2.31, "least_direct_gap_at": "Γ", "numerical_error_eV": 0.25, "quasiparticle_weight_at_valence_top": 0.75, "quasiparticle_weight_at_conduction_bottom": 0.75, "gap_between_the_same_states_in_r²SCAN_eV": 0.64, "gap_between_the_same_states_with_bare_exchange_eV": 9.0}, "ground_state": {"method": "r²SCAN", "program": "dft", "energy_above_hull_meV_per_atom": 0, "band_gap_eV": 0.64, "magnetic_order": "none"}, "notes_on_the_results": {"notes": ["On 432 k-points, with the screening and the empty bands cut off at 100 eV, G₀W₀'s gap is an unconverged 1.15 eV between the final edge states. Extrapolating the mesh, from 256 and 432 points, changes that by 0.00 eV. The DFT code's own correction for the incomplete basis, taken from two further runs on that finer mesh, one without it and one with it and with the program's own choice of bands and screening cutoff, changes it by +0.04 eV. The numerical error is about ±0.25 eV, mostly from the basis. The basis's share of that error isn't measured for this crystal, but is taken as 40% of the correction, and at least 0.25 eV.", "The compact d levels of Ti converge very slowly with the basis in GW, so where they form a band edge, the gap rests on the DFT code's correction for that basis, and may be off by a few tenths of an eV. Its accuracy isn't established for Ti, where the error may be larger.", "As is usual, this G₀W₀ takes only the self-energy's diagonal, and linearises the quasiparticle equation. The weights Z are from the runs without the basis correction.", "The DFT code gives the quasiparticle levels and their correction for the basis, and our own scripts extrapolate them in k-points and interpolate them onto a denser mesh of k-points.", "The remaining notes are on the crystal's structure and ground state.", "Learned potentials relaxed some other structures of this formula and put them higher, and DFT didn't calculate them, so one may still be lower."]}, "run_times": {"this_property": ["G₀W₀@r²SCAN quasiparticle energies with their ground state, 2 runs (4 atoms, 105 bands, 100 eV screening cutoff): 9 s (256 k-points) and 24 s (432 k-points) on 4 vCPUs.", "r²SCAN single point with band energies (4 atoms, 500 k-points, bands at 76 k-points): 5 s on 4 vCPUs (Intel Xeon).", "G₀W₀@r²SCAN quasiparticle energies without the basis correction, with their ground state (4 atoms, 432 k-points, 105 bands, 100 eV screening cutoff): 55 s on 4 vCPUs (Intel Xeon).", "G₀W₀@r²SCAN quasiparticle energies with the basis correction, with their ground state (4 atoms, 432 k-points, 82 bands, 100 eV screening cutoff): 69 s on 4 vCPUs (Intel Xeon).", "Together these used 11 vCPU-minutes."]}}